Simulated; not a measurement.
{"formula": "Sc2MgPd4Ga", "space_group": "P4/mmm", "property": "orbital make-up of the electronic states", "method": {"name": "r²SCAN, with Löwdin's projections of the states", "program": "our DFT code", "known_error": "In our tests on 61 crystals, our DFT code and VASP agreed within 0.05 eV on a centre and 1 point on a share nine times in ten, but another choice of orbitals often changes a share by 10 to 60% of itself, and typically moves a centre by 0.1 eV, or by 0.3 for an early metal's d and 0.7 for a metal's p."}, "notes": ["Our DFT code projects the states on free atoms' orbitals, made orthogonal by Löwdin's method, and our own script averages over energy, so counts and shares are approximate.", "A shell's centre is the mean energy of the middle 80% of its filled states, over all its element's atoms, and its marks are the means around their 10% and 90% points. Its count includes its share of the bonds, so a formally empty shell has one too.", "Energies are from the Fermi level, and states are counted down to −12 eV, or −17 for Sc 3d, Ga 4s and Ga 4p. A shell may have gaps between its marks, so its centre is a mean and needn't be a level. Weight in a distant band can pull a mark far out, and the centre too.", "Densities of states are of both spins, and are converged to about 5%, except beside narrow peaks and in dips. Those at the Fermi level are averaged over about 0.1 eV, so beside a steep edge they take in its tail.", "The rest of the states lies in shells that aren't named, such as most elements' outer s, or in no orbital, as between the atoms. Most metals' empty p shells aren't projected on, so their neighbours' counts and shares take in part of that weight.", "The d shell of Sc is wide enough to take in part of the neighbours' states, so its weight in the filled states and at the Fermi level can be too high."], "values": {"filled_shells": {"Sc 3d": {"electrons_per_atom": 1.8, "centre_eV": -2.67, "lower_mark_eV": -5.0, "upper_mark_eV": -0.3}, "Pd 4d": {"electrons_per_atom": 9.3, "centre_eV": -3.53, "lower_mark_eV": -4.7, "upper_mark_eV": -2.3}, "Ga 4s": {"electrons_per_atom": 1.2, "centre_eV": -6.81, "lower_mark_eV": -8.3, "upper_mark_eV": -1.7}, "Ga 4p": {"electrons_per_atom": 2.5, "centre_eV": -3.1, "lower_mark_eV": -5.4, "upper_mark_eV": -0.4}}, "states_at_the_fermi_level_per_eV_per_atom": 0.51, "mean_states_per_eV_per_atom_in_ranges_from_the_fermi_level": {"−1.5 to 0 eV": 0.4, "−0.3 to 0 eV": 0.55, "0 to 0.3 eV": 0.52, "0 to 1.5 eV": 0.5}, "shares_at_the_fermi_level_percent": {"Sc 3d": 36, "Pd 4d": 20, "Ga 4p": 14, "Ga 4s": 2, "the rest": 28}, "states_at_the_fermi_level_per_eV_per_atom_of_its_element": {"Sc 3d": 0.73, "Pd 4d": 0.21, "Ga 4s": 0.066, "Ga 4p": 0.55}}, "structure": {"cell": {"a": 4.526, "c": 6.391}, "sites": [["Sc", "1a", 0, 0, 0], ["Sc", "1d", 0.5, 0.5, 0.5], ["Mg", "1b", 0, 0, 0.5], ["Pd", "4i", 0, 0.5, 0.2442], ["Ga", "1c", 0.5, 0.5, 0]], "relaxed_in": "r²SCAN", "starting_structure": "a calculated one from the Open Quantum Materials Database"}, "ground_state": {"method": "r²SCAN", "program": "our DFT code", "energy_above_hull_meV_per_atom": 15, "magnetic_order": "none"}, "notes_on_the_results": {"notes": ["Within 1.5 eV of the Fermi level the density of states, per eV and atom and averaged over about 0.1 eV, is highest (0.60) at −0.30 eV. Within 1.5 eV of the Fermi level it is lowest (0.22) at −1.25 eV."]}, "run_times": {"this_property": ["Our DFT code, r²SCAN single point with density of states (8 atoms, 384 k-points, 2,475-point k-mesh for the density of states): 14 s on 16 vCPUs (AMD EPYC)."]}}